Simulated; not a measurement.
{"material": "P4₂/mnm CrO₂(100) on Im-3m Cr(100)", "family": "joints between two conductors", "design": {"substrate": "Cr", "film": "CrO2", "fit": 1}, "method": "One abrupt interface between two stoichiometric slabs in vacuum, at 0 K, with the film strained to the substrate. Indices are on the axes of each space group's standard setting. Each crystal was relaxed beforehand in r²SCAN+rVV10 in VASP. The learned potential PET-MAD ranked its faces and endings, and with D3 chose the arrangement, and but for magnetic metals and some other magnets set the film's thinning and inner displacements and each slab's far face, which DFT holds as they are. r²SCAN+rVV10 in our DFT code (PAW, 480 eV, dipole correction) relaxed up to 6 Å on each side of the interface, and the same atoms of each slab alone, for up to three pairs of endings. The values are those of the pair with the highest work of separation less the cost of its two cuts, which is the potential's less what the bare slabs gain in DFT.", "check_against_measurements": {"summary": "The works were compared with published values for 30 pairs. The 6 pairs of solid elements, whose values rest on estimated surface energies, were 0.27 J/m² off (root mean square), but the 24 of a metal on a carbide, nitride or boride, mostly measured as liquid drops and then raised by 28% (the median by which the solid metals' calculated surface energies exceed their liquids' measured surface tensions), were 1.3 J/m² too high on average, and their differences hardly beat predicting none (1.15 against 1.26 J/m²). The work functions of 41 faces, nearly all of elements, were 0.31 eV off, and 0.11 eV too low on average. Works between other compounds, and the distance, are unchecked. About a fifth of the library was added after this comparison: most of its magnets, ordered alloys and semimetals, every crystal of over 24 atoms, and those with Pr, Nd or a noble gas.", "properties": {"work of separation": {"bar": "missed, with an error in a change of 1.18 J/m², against a bar of 0.45 and 1.44 for predicting no change", "least_change_taken_as_resolved": "1.45 J/m²"}, "contact potential": {"bar": "missed, with an error in a change of 0.41 eV, against a bar of 0.30 and 0.82 for predicting no change", "least_change_taken_as_resolved": "0.45 eV"}}}, "warnings": ["r²SCAN makes chromium's moments several times too large, and its real order is a spin-density wave, so these values needn't be real chromium's.", "r²SCAN often makes a magnetic metal's moments too large, as it may CrO₂'s.", "Only one relative direction of the two magnets' spins was tried.", "Chromium's calculated lattice constant is 2.3% over the measured one, so the strains aren't real chromium's.", "Nothing tests how far the two crystals would react in time, or whether this interface could be grown. Other faces, endings or oxygen contents can give very different values."], "substrate": {"formula": "Cr", "space_group": "Im-3m", "lattice_lengths_A": [2.951, 2.951, 2.951], "face": "(100)", "cells_in_the_ending": 1, "outer_planes_before_relaxing": "Cr, Cr at 1.5 Å, Cr at 3.0 Å", "space_group_note": "The group is that without the spins. The cell was relaxed in a magnetic order of lower symmetry.", "bare_work_function_eV": 3.83}, "film": {"formula": "CrO2", "space_group": "P4_2/mnm", "lattice_lengths_A": [4.406, 4.406, 2.914], "face": "(100)", "cells_in_the_ending": 1, "outer_planes_before_relaxing": "O, Cr at 0.9 Å, O at 1.7 Å, O at 2.2 Å", "on_the_relaxed_bare_face": "each element's outermost atom lies at a depth of 0.0 Å for O and 0.9 Å for Cr", "note": "The lattice lengths are the unstrained crystal's, and the bare levels the strained film's.", "bare_work_function_eV": 6.45}, "fit": "2 cells of CrO₂(100) on 3 of Cr(100), with [001] along [010], in 26.1 Å² and 60 atoms; the film is strained by +1.3% and +0.4% in the plane and −0.9% along its normal", "values": {"work_of_separation_J_per_m2": 3.6, "shortest_distance_across_A": 1.8, "contact_potential_eV": 2.62}, "standard_errors": {}, "definitions": {"work_of_separation_J_per_m2": "The energy to part the interface into two relaxed slabs, with the film still strained.", "shortest_distance_across_A": "The shortest distance between an atom of the substrate and one of the film.", "contact_potential_eV": "The film's work function less the substrate's, on the bare faces that join."}, "search": ["the learned potential PET-MAD, with D3's dispersion, relaxed 32 placings, and has a work of separation of 3.43 J/m² for this one", "Cr ends, before relaxing and in one cell of its face, in Cr, Cr at 1.5 Å, Cr at 3.0 Å", "CrO₂ ends, before relaxing and in one cell of its face, in O, Cr at 0.9 Å, O at 1.7 Å, O at 2.2 Å", "the potential has no spin, and was given V in place of Cr", "in the search, magnetic Cr kept its bulk's structure throughout", "in the search, magnetic CrO₂ kept its bulk's structure throughout"], "other_endings": [], "bonding": "shortest distance across 1.80 Å (O–Cr, the film's atom first); contacts within 1.17 times their covalent radii and 0.7 Å of both atoms' shortest: O–Cr 11.5 per nm² at 1.80–2.00 Å", "magnetism": ["bulk Cr is antiferromagnetic, with 2.7 µB on Cr, which came lowest from 3 collinear starts in VASP's r²SCAN before it was relaxed, by 293 meV for each magnetic atom; longer and non-collinear orders weren't tried, and the real crystal's may differ", "in our DFT code's spheres, which differ from VASP's, its magnetic atoms nearest the interface have 2.2 to 2.7 µB on Cr, against 3.3 µB on Cr at the bare face; inside the slab they have 2.5 µB on Cr", "Cr's cells are counted as magnetic ones, and its slab's moments needn't cancel", "bulk CrO₂ is ferromagnetic, with 2.3 µB on Cr and 2.0 µB for each formula unit, which came lowest from 7 collinear starts in VASP's r²SCAN before it was relaxed, by 91 meV for each magnetic atom; longer and non-collinear orders weren't tried, and the real crystal's may differ", "in our DFT code's spheres, which differ from VASP's, its magnetic atoms nearest the interface have 2.0 to 2.1 µB on Cr, against 1.6 µB on Cr at the bare face; inside the slab they have 1.9 µB on Cr", "with spins started as in the bulk, the joined cell has 24.5 µB, and its parts 24.0"], "moments_of_the_structures_atoms_bohr_magnetons": [-3.28, 2.66, -2.48, 2.51, -2.53, 2.46, -2.65, 2.58, -3.27, 2.66, -2.48, 2.51, -2.51, 2.49, -2.64, 2.7, -3.27, 2.66, -2.48, 2.52, -2.5, 2.53, -2.55, 2.15, -0.32, 1.95, -0.1, -0.1, 1.85, -0.13, -0.12, 1.86, -0.11, -0.1, 1.86, -0.11, -0.09, 1.93, -0.08, -0.04, 2.07, -0.04, -0.32, 1.96, -0.1, -0.1, 1.85, -0.13, -0.12, 1.86, -0.11, -0.1, 1.87, -0.11, -0.1, 1.95, -0.06, -0.04, 1.99, -0.02], "structure": {"cell_A": [[2.951, 0.0, 0.0], [0.0, 8.852, 0.0], [0.0, 0.0, 38.4]], "symbols": "Cr Cr Cr Cr Cr Cr Cr Cr Cr Cr Cr Cr Cr Cr Cr Cr Cr Cr Cr Cr Cr Cr Cr Cr O Cr O O Cr O O Cr O O Cr O O Cr O O Cr O O Cr O O Cr O O Cr O O Cr O O Cr O O Cr O", "substrate_atoms": 24, "positions_from_the_learned_potential_A": [[1.48, 1.48, 6.89], [0.0, 0.0, 8.37], [1.48, 1.48, 9.84], [0.0, 0.0, 11.32], [1.48, 1.48, 12.8], [0.0, 0.0, 14.27], [1.48, 1.48, 15.75], [0.0, 0.0, 17.22], [1.48, 4.43, 6.89], [0.0, 2.95, 8.37], [1.48, 4.43, 9.84], [0.0, 2.95, 11.32], [1.48, 4.43, 12.8], [0.0, 2.95, 14.27], [1.48, 4.43, 15.75], [0.0, 2.95, 17.22], [1.48, 7.38, 6.89], [0.0, 5.9, 8.37], [1.48, 7.38, 9.84], [0.0, 5.9, 11.32], [1.48, 7.38, 12.8], [0.0, 5.9, 14.27], [1.48, 7.38, 15.75], [0.0, 5.9, 17.22], [1.47, 8.72, 31.51], [2.94, 7.85, 30.64], [1.47, 6.98, 29.78], [2.94, 0.34, 29.32], [1.47, 1.21, 28.46], [2.94, 6.51, 27.6], [1.47, 8.72, 27.14], [2.94, 7.85, 26.28], [1.47, 6.98, 25.42], [2.94, 0.34, 24.96], [1.47, 1.21, 24.1], [2.94, 6.51, 23.24], [1.47, 8.72, 22.78], [2.94, 7.85, 21.92], [1.47, 6.98, 21.05], [2.94, 0.34, 20.59], [1.47, 1.21, 19.73], [2.94, 6.51, 18.87], [1.47, 4.3, 31.51], [2.94, 3.42, 30.64], [1.47, 2.55, 29.78], [2.94, 4.76, 29.32], [1.47, 5.64, 28.46], [2.94, 2.08, 27.6], [1.47, 4.3, 27.14], [2.94, 3.42, 26.28], [1.47, 2.55, 25.42], [2.94, 4.76, 24.96], [1.47, 5.64, 24.1], [2.94, 2.08, 23.24], [1.47, 4.3, 22.78], [2.94, 3.42, 21.92], [1.47, 2.55, 21.05], [2.94, 4.76, 20.59], [1.47, 5.64, 19.73], [2.94, 2.08, 18.87]], "relaxed_positions_A": [[1.48, 1.48, 6.89], [0.0, 0.0, 8.37], [1.48, 1.48, 9.84], [0.0, 0.0, 11.32], [1.48, 1.47, 12.79], [0.0, -0.02, 14.27], [1.48, 1.46, 15.71], [0.0, 0.09, 17.25], [1.48, 4.43, 6.89], [0.0, 2.95, 8.37], [1.48, 4.43, 9.84], [0.0, 2.95, 11.32], [1.48, 4.42, 12.81], [0.0, 2.96, 14.3], [1.48, 4.41, 15.82], [0.0, 2.78, 17.37], [1.48, 7.38, 6.89], [0.0, 5.9, 8.37], [1.48, 7.38, 9.84], [0.0, 5.9, 11.32], [1.48, 7.37, 12.8], [0.0, 5.89, 14.29], [1.48, 7.37, 15.76], [0.0, 5.93, 17.22], [1.48, 8.31, 31.73], [2.95, 7.43, 30.87], [1.48, 6.56, 30.01], [2.95, -0.08, 29.55], [1.48, 0.8, 28.69], [2.95, 6.1, 27.83], [1.48, 8.31, 27.37], [2.95, 7.43, 26.51], [1.48, 6.56, 25.65], [2.95, -0.08, 25.19], [1.48, 0.8, 24.34], [2.95, 6.08, 23.48], [1.48, 8.31, 23.0], [2.95, 7.42, 22.2], [1.48, 6.56, 21.31], [2.95, -0.14, 20.75], [1.48, 0.79, 20.05], [2.95, 6.01, 19.02], [1.48, 3.88, 31.73], [2.95, 3.01, 30.87], [1.48, 2.13, 30.01], [2.95, 4.35, 29.55], [1.48, 5.22, 28.69], [2.95, 1.67, 27.83], [1.48, 3.88, 27.37], [2.95, 3.01, 26.51], [1.48, 2.13, 25.65], [2.95, 4.35, 25.19], [1.48, 5.22, 24.34], [2.95, 1.65, 23.46], [1.48, 3.88, 22.98], [2.95, 2.99, 22.16], [1.48, 2.14, 21.22], [2.95, 4.28, 20.71], [1.48, 5.28, 20.07], [2.95, 1.36, 18.78]], "largest_force_eV_per_A": 0.07}, "run_times": ["structure search with the learned potential PET-MAD and D3 (60 atoms): 72 s on 16 vCPUs (AMD EPYC).", "r²SCAN+rVV10 relaxation of a slab in our DFT code, 3 runs (24 to 60 atoms): 21 to 1,332 s each on 16 vCPUs (AMD EPYC, Intel Xeon).", "r²SCAN+rVV10 single point of a slab in our DFT code, 3 runs (24 to 60 atoms): 85 to 319 s each on 16 vCPUs (Intel Xeon)."]}